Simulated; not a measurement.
{"molecule": "BMeF2", "what": "The cross section and rate for the ionisation of difluoro(methyl)borane by electrons, with its polarisability, in the gas", "formula": "CH3BF2", "ligands": {"Me": "methyl"}, "about": "Each species is calculated as one molecule in vacuum, in its lowest form found. Molecules are chosen to fill series, and some have never been made.", "series": ["The ions of MMeF2, in the gas", "The ions of BF2X, in the gas", "The ions of BMeX2, in the gas", "The ions of BMe₃₋ₙFₙ, in the gas", "The ions of BMeFₙ, in the gas"], "method": {"structure": "The lowest form found of the neutral, a singlet, from starts that the learned potential OrbMol-v2 proposed. It was relaxed in ωB97X-D3(BJ), in PySCF.", "cross_section": "The binary-encounter-Bethe (BEB) model of Kim and Rudd (Phys. Rev. A 50, 3954), a formula with no fitted constant, on the binding and kinetic energies of Hartree–Fock orbitals from PySCF 2.15.1. Those are in def2-TZVP. The level with the largest share (98%) of the orbital that ωB97X-D3(BJ)'s ion lacks is moved to ωB97M-V's vertical ionisation energy, as is any that lies above that, and the others keep Hartree–Fock's energies, which are often too deep. The rates depend strongly on those levels, so they're rougher than the peak. It's the total over all the ions that a collision gives, but leaves out excitation followed by autoionisation. Orbitals of like energies are listed together.", "on_G₀W₀'s_levels": "The same sum, on ωB97X-D3(BJ)'s orbitals in that basis, with their binding energies from PySCF's G₀W₀ (density-fitted, by analytic continuation), and with no level moved. Each estimates a band of the photoelectron spectrum, without spin–orbit coupling, though beyond about 20 eV a real band often breaks up into satellites. Levels that DFT puts deeper than 40 eV only keep DFT's energies, and are marked so. A level's make-up is Löwdin's, in the free atoms' orbitals.", "dipole_and_polarisability": "ωB97M-V without its VV10 term, in PySCF, with all electrons in x2c-TZVPPall and diffuse functions. The polarisability is the electronic part alone, from the dipole in small static fields."}, "checks_against_measurements": ["On 13 measured peak cross sections of main-group molecules (etchants, CO2 and halides of Si, Ga, Ge and Sn), BEB on Hartree–Fock's levels is off by a mean of 1.54 Å² (20.6%), and it misses the limits that were set beforehand (20% in values, 50% in their differences, and 85% of those with the right sign). Its mean signed error is -9.8%, and its largest is 3.71 Å². Its differences between related molecules are 38% off, and 10 of the 11 that are clearly not zero have the right sign. On those 13, BEB on G₀W₀'s levels is off by 22.7%, and misses the limits too. On 7 more (alcohols, oxides of nitrogen and C2H2), which are too few to judge, the two are off by 12.5% and 20.6%, or 16.1% and 19.5% with a rough value for SiMe4.", "The rates, and the cross sections away from the peak, aren't checked.", "On 240 measured photoelectron bands up to 20 eV, of 50 small closed-shell molecules with no metal (matched in order), G₀W₀ is off by a mean of 0.24 eV (1.6%) and at most 1.0 eV, which passes the limit of 3% that was set beforehand. On 58 measured first bands of closed shells, many with heavy atoms, G₀W₀ is off by a mean of 0.15 eV (1.3%) and at most 0.5 eV, which passes the limit of 3% that was set beforehand. Radicals' aren't checked.", "On 16 measured polarisabilities (of hydrides, halides, three metallocenes and OsO4), ωB97M-V is off by a mean of 0.31 Å³ (3.6%), which passes the limit of 6% that was set beforehand, as do its trends. It had no case like this one, so this counts as unchecked."], "vertical_ionisation_energy_eV": {"ωB97M-V": 13.08, "PBE0-D3(BJ)": 12.89, "r²SCAN-D4": 12.63, "B2GP-PLYP-D3(BJ)": 13.15, "CCSD(T)": 13.29}, "Hartree–Fock_orbitals_[binding_eV,kinetic_eV,electrons]": [[14.3, 45.1, 2, "moved to the ionisation energy"], [15.4, 29.4, 4], [17.7, 86.7, 4], [19.4, 72.9, 4], [20.5, 79.4, 2], [22.0, 78.7, 2], [26.6, 35.2, 2], [43.6, 105.6, 2], [44.5, 100.6, 2], [209.7, 296.7, 2], [305.3, 435.8, 2], [715.8, 1013.3, 4]], "BEB_cross_section_Å²": {"15 eV": 0.11, "20 eV": 0.927, "30 eV": 2.9, "50 eV": 4.97, "70 eV": 5.73, "100 eV": 5.98, "200 eV": 5.23, "500 eV": 3.33, "1000 eV": 2.09}, "its_peak": {"eV": 99, "Å²": 5.98}, "BEB_rate_coefficient_for_Maxwellian_electrons_m³_per_s": {"kT = 2 eV": {"value": 2.3e-17, "with_the_methods'_highest_and_lowest_ionisation_energies": [2.1e-17, 2.7e-17]}, "kT = 3 eV": {"value": 3.4e-16, "with_the_methods'_highest_and_lowest_ionisation_energies": [3.2e-16, 3.7e-16]}, "kT = 5 eV": {"value": 3.6e-15, "with_the_methods'_highest_and_lowest_ionisation_energies": [3.5e-15, 3.8e-15]}, "kT = 10 eV": {"value": 2.7e-14, "with_the_methods'_highest_and_lowest_ionisation_energies": [2.7e-14, 2.8e-14]}}, "on_G₀W₀'s_levels": {"G₀W₀_levels_[binding_eV,kinetic_eV,electrons,make-up]": [[13.4, 52.9, 2, "48% C 2p, 31% F 2p"], [14.7, 53.2, 2, "38% F 2p, 35% C 2p"], [14.8, 32.0, 2, "54% C 2p, 34% H 1s"], [15.7, 69.2, 2, "66% F 2p, 21% C 2p"], [15.9, 87.1, 2, "99% F 2p"], [17.4, 67.3, 4, "72% F 2p"], [18.7, 79.4, 2, "85% F 2p"], [20.0, 80.3, 2, "79% F 2p"], [23.7, 35.8, 2, "49% C 2s, 31% H 1s"], [37.8, 106.6, 2, "84% F 2s"], [38.7, 100.5, 2, "79% F 2s"], [189.1, 296.2, 2, "99% B 1s", "DFT's"], [279.4, 435.4, 2, "99% C 1s", "DFT's"], [674.1, 1012.8, 4, "100% F 1s", "DFT's"]], "BEB_cross_section_Å²": {"15 eV": 0.1, "20 eV": 1.15, "30 eV": 3.34, "50 eV": 5.56, "70 eV": 6.37, "100 eV": 6.62, "200 eV": 5.78, "500 eV": 3.67, "1000 eV": 2.3}, "its_peak": {"eV": 98, "Å²": 6.62}, "BEB_rate_coefficient_for_Maxwellian_electrons_m³_per_s": {"kT = 2 eV": 2.5e-17, "kT = 3 eV": 3.9e-16, "kT = 5 eV": 4.2e-15, "kT = 10 eV": 3.1e-14}, "agreement": "Its first level, at 13.38 eV, is 2% above ωB97M-V's vertical ionisation energy. Its peak is 11% above that on Hartree–Fock's levels, and its rate at kT = 3 eV is 17% above theirs."}, "in_ωB97M-V": {"dipole_moment_D": 1.67, "mean_polarisability_Å³": 4.18}, "atoms_in_ωB97X-D3(BJ)_Å": "B 0.000 0.000 0.000; C 0.414 -0.396 -1.453; H -0.267 -1.176 -1.813; H 1.419 -0.822 -1.477; H 0.353 0.444 -2.146; F 0.334 -0.745 1.050; F -0.724 1.083 0.268", "run_times": ["ωB97X-D3(BJ) relaxations of a neutral species, with its vibrations, and its single points in four functionals and with spin–orbit coupling, and its ions at that structure, its Hartree–Fock orbitals and its dipole in small fields, in PySCF (7 atoms): 142 s on 4 vCPUs (AMD EPYC).", "ωB97X-D3(BJ) single points of a neutral and its cation, with the neutral's Hartree–Fock orbitals and G0W0 levels, in PySCF (7 atoms): 13 s on 4 vCPUs (AMD EPYC)."]}